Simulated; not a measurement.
{"formula": "K2Os3WO12", "space_group": "Cm", "property": "magnetic ordering temperature, exchange couplings and magnons", "method": {"name": "r²SCAN linear response, with a classical Monte Carlo", "program": "The DFT code and UppASD 6.0.2"}, "notes": ["The spins are turned slightly, with all the electrons free to relax, and the energy is mapped on E = −Σ J e·e over pairs of unit vectors, so a positive J favours parallel spins.", "The magnons are from linear spin-wave theory without anisotropy.", "The Curie–Weiss temperature is much rougher than an ordering temperature, and can have the wrong sign where couplings compete.", "A coupling's neighbours are the number of such pairs that an atom of its first site has, on average.", "With the same couplings, quantum spins S would have mean-field and Curie–Weiss temperatures (S + 1)/S times as large as these classical ones.", "An element's sites are numbered as they come in the structure.", "The values leave out spin–orbit coupling.", "The remaining notes are on the crystal's structure and ground state.", "The ground state's band edges weren't searched for again with spin–orbit coupling, so its gap with that may be too wide. The ground state's two gaps alone don't show whether spin–orbit coupling has inverted the bands.", "With spin–orbit coupling a gap in r²SCAN is usually too narrow, unless the bands are inverted, so it needn't be nearer the real one than the gap without.", "The magnetic orders were compared without spin–orbit coupling, which is strong on Os, and can change which is lowest.", "r²SCAN can choose the wrong magnetic order, or give one to a crystal that really has none."], "caution": "Some of these results are doubtful; see the notes after them.", "values": {"neel_temperature_K": 188, "mean_field_temperature_K": 524, "curie_weiss_temperature_K": -466, "model_keeps_the_order": true, "magnon_bandwidth_meV": 148, "fastest_magnon_speed_km_per_s": 32, "slowest_magnon_speed_km_per_s": 12, "mean_spins_with_what_they_induce_μB": {"Os1": 2.07, "Os2": 2.17}, "chief_couplings": [{"pair": "Os1–Os2", "distance_Å": 3.56, "neighbours": 2, "spins": "parallel", "J_meV": 5.9}, {"pair": "Os1–Os2", "distance_Å": 3.59, "neighbours": 2, "spins": "opposed", "J_meV": -76.0}, {"pair": "Os1–Os2", "distance_Å": 6.2, "neighbours": 2, "spins": "opposed", "J_meV": -4.7}, {"pair": "Os1–Os2", "distance_Å": 6.2, "neighbours": 2, "spins": "parallel", "J_meV": -2.8}, {"pair": "Os2–Os2", "distance_Å": 3.58, "neighbours": 1, "spins": "parallel", "J_meV": 13.0}, {"pair": "Os2–Os2", "distance_Å": 3.58, "neighbours": 1, "spins": "parallel", "J_meV": -5.0}, {"pair": "Os2–Os2", "distance_Å": 6.28, "neighbours": 2, "spins": "opposed", "J_meV": -3.5}, {"pair": "Os2–Os2", "distance_Å": 7.15, "neighbours": 2, "spins": "parallel", "J_meV": -2.9}, {"pair": "Os2–Os2", "distance_Å": 7.15, "neighbours": 4, "spins": "opposed", "J_meV": -1.8}]}, "structure": {"cell": {"a": 12.389, "b": 7.156, "c": 7.3, "beta": 125.31}, "sites": [["K", "2a", 0, 0, 0], ["K", "2a", 0.2509, 0, 0.7564], ["Os", "2a", 0.5928, 0, 0.4112], ["Os", "4b", 0.3473, 0.2503, 0.4282], ["W", "2a", 0.6015, 0, 0.9182], ["O", "2a", 0.274, 0, 0.3629], ["O", "2a", 0.5289, 0, 0.1076], ["O", "2a", 0.6621, 0, 0.7428], ["O", "2a", 0.9154, 0, 0.503], ["O", "4b", 0.2204, 0.3138, 0.1173], ["O", "4b", 0.2217, 0.3093, 0.4948], ["O", "4b", 0.4696, 0.1872, 0.7468], ["O", "4b", 0.4712, 0.1843, 0.3716]], "relaxed_in": "r²SCAN", "starting_structure": "a calculated one from the Alexandria database"}, "ground_state": {"method": "r²SCAN", "program": "dft", "energy_above_hull_meV_per_atom": 27, "magnetic_order": "antiferromagnetic"}, "notes_on_the_results": {"notes": ["In this calculation it is an insulator, with a gap of 0.27 eV. That is judged on a k-mesh, between whose points so narrow a gap may close. The moments on O6 (0.19 μB), O4 (0.18 μB), O1 (0.18 μB), O7 (0.10 μB), O5 (0.13 μB) and O2 (0.22 μB) count as induced, and not as spins. Induced moments are by Hirshfeld's partitioning.", "All of one atom's couplings add up to: Os1 +177, Os2 +107 meV. In such a sum each counts as positive where it favours this order. The model fades them out between 7 and 14 Å, and each sum is of the faded ones, though the chief couplings are given whole. In the model, parallel spins lie 126 meV per spin above this order, with the structure held.", "In the model this order is stable against every small turn, so no spiral, canting or other order lies lower.", "In one direction its order has next to no stiffness, since its layers or chains are hardly coupled or since couplings cancel, and a lone layer or chain of such spins never quite orders. So the Monte Carlo's figure is only an estimate: the temperature at which the order spreads across the finite sample that was simulated, or across one of its layers. Whether and where the real crystal orders would depend on its anisotropy and on quantum fluctuations, which are left out.", "The response is on a k-mesh of 75 points, with a smearing of 0.05 eV.", "Moments on 4d and 5d elements, here Os, often shrink when they're turned far, which this model leaves out.", "The remaining notes are on the crystal's structure and ground state.", "The crystal's relaxation began in space group R-3m with 18 atoms in the primitive cell, and didn't keep that symmetry.", "Against the structure on which the magnetic orders were first compared, the lowest one's relaxation strains the crystal by up to 1.1% and shifts atoms by up to 0.58 Å.", "Without a U, the gap in r²SCAN of a compound with moments on an open d shell can be several times too narrow."]}, "run_times": {"this_property": ["r²SCAN single point (36 atoms, 36 k-points, spin-polarised, light settings): 14 s on 16 vCPUs (Intel Xeon).", "r²SCAN single point with exchange couplings (36 atoms, 75 k-points, spin-polarised): 15 min on 16 vCPUs (Intel Xeon).", "UppASD, classical Heisenberg Monte Carlo temperature scan with the model's ground state and spin waves (6 spins and 394 couplings per cell, supercells of some thousands of spins): 2.0 min on 2 vCPUs (AMD EPYC).", "Together these used 4.0 vCPU-hours."]}}